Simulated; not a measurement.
{"formula": "SrCa2Se3", "space_group": "Immm", "property": "spin–orbit splittings at the band edges", "method": {"name": "r²SCAN with spin–orbit coupling", "program": "dft", "known_error": "In our tests on 11 semiconductors with no atom heavier than tellurium, r²SCAN's split-off energies were typically 5% under the measured ones (in Carrier and Wei, arXiv:cond-mat/0403409), while its gaps are usually too narrow, and its spin splittings have had only one test against measurement (Sakano et al., arXiv:1205.3005)."}, "notes": ["The bands, and so the gap, were made self-consistent with spin–orbit coupling, with no atom moved.", "The crystal has an inversion, which with time reversal keeps every level twofold, so no band's spins are split.", "Coordinates of k are in the reciprocal axes of the conventional cell.", "The remaining notes are on the crystal's structure and ground state.", "The gap in r²SCAN+rVV10 is typically 20 to 30% too narrow, by our tests."], "caution": "The crystal's structure or ground state is in some doubt; see the notes after the results.", "values": {"r²SCAN_gap_without_the_coupling_eV": 2.53, "r²SCAN_gap_with_the_coupling_eV": 2.4, "valence_top_at": "Γ", "conduction_bottom_at": "zone-boundary point k = (0, 0, 1)", "valence_split_off_energy_eV": 0.4, "valence_spin_splitting_meV": 0, "valence_spin_splitting_coefficient_α_eV_Å": 0, "conduction_spin_splitting_meV": 0, "conduction_spin_splitting_coefficient_α_eV_Å": 0}, "structure": {"cell": {"a": 4.253, "b": 6.04, "c": 12.774}, "sites": [["Sr", "2a", 0, 0, 0], ["Ca", "4i", 0, 0, 0.3337], ["Se", "2d", 0.5, 0, 0.5], ["Se", "4j", 0.5, 0, 0.174]], "relaxed_in": "r²SCAN+rVV10", "starting_structure": "a calculated one from the Alexandria database"}, "ground_state": {"method": "r²SCAN+rVV10", "program": "dft", "energy_above_hull_meV_per_atom": 15, "magnetic_order": "none"}, "notes_on_the_results": {"notes": ["Without the coupling, the valence edge at Γ has three levels within 13 meV. With it, the second pair of levels there lies 9.2 meV lower than the first, and the third 405 meV lower. That fits one threefold level which the crystal field has split, with a split-off energy of 400 meV, though the levels' orbitals weren't examined.", "Without the coupling, the conduction edge isn't a threefold level that lies clear of the other bands, so it gets no split-off energy.", "The remaining notes are on the crystal's structure and ground state.", "Another structure of this formula, one from OQMD in space group P-3m1, lies 5 meV per atom below the crystal."]}, "run_times": {"this_property": ["r²SCAN single point, 2 runs (6 atoms): 5 s (72 k-points) and 9 s (240 k-points) on 4 vCPUs (AMD EPYC).", "r²SCAN single point with band energies, 3 runs (6 atoms, 72 k-points): from 7 s (bands at 8 k-points) to 10 s (bands at 78 k-points) on 4 vCPUs (AMD EPYC), summing to 25 s.", "r²SCAN+SOC single point with band energies (6 atoms, 72 k-points, with a search for the band edges over many further k-points): 10 s on 16 vCPUs (AMD EPYC).", "Together these used 5.3 vCPU-minutes."]}}